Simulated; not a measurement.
{"formula": "Ni(O2)2F2", "space_group": "Pca2_1", "property": "band gap and magnetic moments under pressure", "method": {"name": "r²SCAN+rVV10, from cells of slightly less and more volume with the shape and atoms relaxed, at 0 K", "program": "dft", "known_error": "In our tests of r²SCAN on nine mostly stiff crystals without moments, the gap's dE/d ln V was on average 1.0 eV from the measured one and its dE/dP 7 meV per GPa, though a soft crystal's error per GPa can be many times that, and those tests say nothing of a magnet's slopes."}, "notes": ["Its molecules, chains or layers are only weakly bound to one another, so the modulus, and any slope per GPa, is rough.", "The remaining notes are on the crystal's structure and ground state.", "Without a U, the gap in r²SCAN+rVV10 of a compound with moments on an open d shell can be several times too narrow.", "r²SCAN+rVV10 can choose the wrong magnetic order, or give one to a crystal that really has none."], "caution": "Some of these results are doubtful; see the notes after them.", "values": {"gap_slope_with_pressure_meV_per_GPa": -31.1, "gap_slope_with_log_volume_eV": 0.44, "least_direct_gap_slope_with_log_volume_eV": 0.54, "log_moment_slope_with_log_volume": 0.16, "hydrostatic_bulk_modulus_GPa": 14.0}, "structure": {"cell": {"a": 14.265, "b": 4.8, "c": 5.22}, "sites": [["Ni", "4a", 0.205, 0.3173, 0], ["O", "4a", 0.0512, 0.4846, 0.3078], ["O", "4a", 0.1098, 0.5766, 0.1616], ["O", "4a", 0.095, 1.0738, 0.8875], ["O", "4a", 0.081, 1.0071, 0.6669], ["F", "4a", 0.207, 0.0994, 0.3037], ["F", "4a", 0.1981, 0.5219, 0.6872]], "relaxed_in": "r²SCAN+rVV10", "starting_structure": "a calculated one from the Alexandria database"}, "ground_state": {"method": "r²SCAN+rVV10", "program": "dft", "energy_above_hull_meV_per_atom": 130, "band_gap_eV": 1.56, "magnetic_order": "antiferromagnetic"}, "notes_on_the_results": {"notes": ["With 2% less and more volume (steps of 0.02 in ln V), and the shape and atoms relaxed, in the same magnetic order, the pressure changes by +0.31 and −0.25 GPa, which is a bulk modulus of 14.0 GPa. Each 1% of volume changes a by 0.37%, b by 0.55% and c by 0.08%.", "The r²SCAN+rVV10 gap changes by −9 meV when squeezed and by +9 meV when stretched, so dE/d ln V is 0.44 eV and dE/dP is −31.1 meV per GPa.", "The least direct gap changes by −11 meV when squeezed and by +11 meV when stretched, so its dE/d ln V is 0.54 eV and its dE/dP is −38.3 meV per GPa.", "The integral of the spin density's size, which is 0.75 μB per atom, changes by −0.33% when squeezed and by +0.31% when stretched, so d ln m/d ln V is 0.16.", "A slope of under 1 eV in the volume is within the method's error, so even its sign is unsure.", "The remaining notes are on the crystal's structure and ground state.", "The crystal's relaxation moved far from the starting structure."]}, "run_times": {"this_property": ["r²SCAN+rVV10 relaxation in a fixed cell, 6 runs (56 atoms, 60 k-points, spin-polarised): from 98 s (1 step) to 4.2 min (6 steps) on 16 vCPUs (AMD EPYC), summing to 17 min.", "r²SCAN+rVV10 single point with band energies, 3 runs (56 atoms, 60 k-points, bands at 49 k-points, spin-polarised): 87 s to 2.0 min each on 16 vCPUs (AMD EPYC), summing to 5.3 min.", "Together these used 6.0 vCPU-hours."]}}